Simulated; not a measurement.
{"material": "WIr on Ge(001)", "family": "metallic compounds on silicon and germanium", "design": {"semiconductor": "Ge", "face": "(001)", "contact": "WIr"}, "name": "WIr on Ge(001)", "semiconductor": "Ge", "semiconductor_face": "(001)", "contact": "WIr", "contact_structure": "relaxed from COD 1523681", "contact_space_group": "Pmma", "spin": "none, so any magnetic order is left out", "terminating_element": null, "segregated_element": null, "method": "Periodic cells of alternating semiconductor and contact, each with two interfaces and its own orientation of the contact, which takes the strain. The learned potential PET-MAD chose each cell's endings and arrangement. Our DFT code then relaxed all but the semiconductor's middle in r²SCAN (PAW, 480 eV). A barrier joins r²SCAN's Fermi level to the bulk's HSE06 band edges through the electrostatic potential in that middle, with spin–orbit coupling in the valence edge. It and the interface energy are means of the cell's two interfaces. The interface energy is against the bulk semiconductor and the strained contact, whose strain energy is the learned potential's, at the chemical potentials given, which are in the middle of any range that is left free, and against the pure element for any added atoms. That with no reservoir has each cell at the potentials that favour it least, of those that the two crystals allow. A relaxation has settled once its forces are under 0.12 eV/Å and the next step promises under 0.03 eV, or once they are under 0.35 eV/Å and two steps have gained under 0.03 eV.", "check_against_measurements": {"summary": "This method failed its comparison with measurements on such contacts. Against published barriers of 12 compound contacts on Si and Ge, half of them sputtered nitrides and most with one reading, it was 0.30 eV off (root mean square). The difference between two contacts was 0.36 eV off, which is worse than the 0.26 eV of predicting none, and had the right sign in only 7 of 18 pairs that differ by 0.2 eV or more. Three of the nitrides, including the worst miss, had an amorphous layer at the interface, which the calculation lacks, but it fails without them too. SiGe and interface energies are unchecked. So these values are this method's, and aren't known to be a real contact's.", "properties": {}}, "known_limit": "In the comparison with measurements, six of the seven contacts on Ge whose electron barriers were calculated under 0.35 eV measure 0.49 to 0.60 eV. So a low calculated electron barrier on Ge, or a high one for holes, is probably not a real contact's.", "notes": ["every interface is clean and at 0 K; the search lets the outer 3 to 4 Å of each crystal mix, which for a reactive metal can take up most or all of the contact, as that may be only 11 Å thick", "the search is short and can miss the lowest arrangement, and the barriers have no image lowering or band bending", "the k-mesh is shifted to leave out the zone's centre, so states at a band's very edge aren't sampled; a negative barrier means that the Fermi level lies in the band, and its size is rough", "VASP supplied the band edges' small steps from the k-mesh to the true extrema, and the spin–orbit shift"], "caution": "Some of these results are doubtful; see the notes after them.", "electron_barrier_eV": 0.61, "hole_barrier_eV": 0.04, "hse06_band_gap_eV": 0.65, "interface_energy_J_per_m2": 1.07, "interface_energy_with_no_reservoir_J_per_m2": 1.36, "values_are": "means over the cells", "cells_without_a_result": 0, "barrier_standard_error_eV": 0.07, "barrier_standard_error_is": "from the 0.14 eV by which such a contact's cells usually scatter", "chemical_potentials_against_the_elements_eV": {"Ge": 0.0, "W": -0.3, "Ir": -0.3}, "cells": [{"contact_face": "(001)", "contact_strains_percent": [2.6, -4.4], "area_angstrom2": 48.3, "formula": "Ge50Ir24W16", "electron_barrier_eV": 0.76, "hole_barrier_eV": -0.11, "interface_energy_J_per_m2": 0.97, "rough_electron_barriers_at_the_semiconductors_upper_and_lower_faces_from_the_field_in_its_middle_eV": [0.87, 0.65], "depth_of_the_deepest_atom_whose_bonding_differs_from_the_bulks_angstrom": 4.4, "k_mesh": [6, 4, 1], "largest_force_eV_per_angstrom": 0.06, "relaxation_settled": true, "thickest_mixed_layer_angstrom": 2.0, "contact_atoms": 40, "contact_atoms_over_3.6_angstrom_from_the_semiconductors": 18, "structure_from_the_learned_potential": {"lattice_angstrom": [[4.013, 4.013, 0.0], [-8.027, 4.013, 0.0], [5.643, -1.295, 35.023]], "species": ["W", "W", "W", "W", "Ir", "Ir", "Ir", "Ir", "Ir", "Ir", "Ir", "Ir", "Ge", "Ge", "Ge", "Ge", "Ge", "Ge", "Ge", "Ge", "Ge", "Ge", "Ge", "Ge", "Ge", "Ge", "Ge", "Ge", "Ge", "Ge", "Ge", "Ge", "Ge", "Ge", "Ge", "Ge", "Ge", "Ge", "Ge", "Ge", "Ge", "Ge", "Ge", "Ge", "Ge", "Ge", "Ge", "Ge", "Ge", "Ge", "Ge", "Ge", "Ge", "Ge", "Ge", "Ge", "Ge", "Ge", "Ir", "Ge", "Ge", "Ge", "Ir", "Ir", "Ge", "Ir", "Ir", "Ir", "Ir", "Ir", "W", "W", "W", "W", "W", "W", "W", "W", "Ir", "Ir", "Ir", "Ir", "Ir", "Ir", "Ir", "Ir", "W", "W", "W", "W"], "cartesian_positions_angstrom": [[0.449, 5.317, -12.432], [-1.581, 3.288, -12.424], [-4.532, 6.315, -12.459], [-6.542, 4.313, -12.423], [-4.078, 3.816, -11.646], [-2.049, 5.789, -11.661], [0.949, 2.84, -11.797], [-1.04, 0.746, -11.774], [-2.531, 2.182, -9.992], [-3.48, 7.375, -9.828], [-5.59, 5.534, -9.928], [-0.539, 4.175, -9.733], [-0.03, 1.772, -9.709], [-4.967, 2.562, -9.499], [-3.124, 4.752, -9.438], [1.986, 3.848, -9.181], [-5.81, 4.243, -7.86], [-0.7, 4.028, -7.205], [-8.198, 3.91, -7.158], [-3.324, 4.014, -6.919], [-3.998, 6.002, -5.635], [-0.047, 2.036, -5.78], [0.013, 5.946, -5.714], [-2.007, 2.007, -4.257], [-2.007, 6.02, -4.257], [-6.02, 6.02, -4.257], [-2.007, 4.013, -2.838], [-6.02, 4.013, -2.838], [2.007, 4.013, -2.838], [0.0, 0.0, -1.419], [0.0, 4.013, -1.419], [-4.013, 4.013, -1.419], [0.0, 2.007, 0.0], [0.0, 6.02, 0.0], [-4.013, 6.02, 0.0], [-2.007, 6.02, 1.419], [2.007, 2.007, 1.419], [-2.007, 2.007, 1.419], [-6.02, 4.013, 2.838], [2.007, 4.013, 2.838], [-2.007, 4.013, 2.838], [0.0, 4.013, 4.257], [-4.013, 4.013, 4.257], [-8.027, 4.013, 4.257], [-0.017, 6.005, 5.69], [-4.011, 6.038, 5.685], [-0.001, 2.003, 5.684], [2.007, 2.098, 7.11], [-2.013, 1.926, 7.107], [-2.022, 6.001, 7.138], [-5.956, 4.095, 8.447], [-2.042, 3.905, 8.499], [1.925, 4.028, 8.694], [-7.929, 4.076, 9.897], [-4.027, 3.774, 9.971], [-0.229, 4.148, 10.153], [-3.112, 5.932, 10.876], [0.11, 2.015, 11.506], [-0.736, 6.07, 11.62], [1.234, 5.066, 12.978], [-5.942, 3.941, 13.057], [-4.209, 6.139, 13.065], [1.489, 2.524, 13.468], [-0.407, 0.57, 13.534], [-1.56, 4.854, 13.585], [-3.529, 3.444, 13.664], [-2.903, 6.979, 15.22], [0.074, 4.022, 15.301], [-1.928, 2.019, 15.328], [-4.945, 5.026, 15.336], [0.572, 1.506, 15.986], [2.595, 3.523, 16.008], [-4.431, 2.509, 16.064], [-2.442, 4.486, 16.098], [1.092, 5.009, 17.692], [-5.953, 4.009, 17.699], [-0.915, 2.991, 17.704], [-3.955, 6.018, 17.712], [-1.432, 5.513, 18.455], [-0.42, 0.494, 18.435], [-3.444, 3.504, 18.434], [1.578, 2.504, 18.437], [0.078, 4.003, 20.192], [-2.944, 7.016, 20.19], [-1.923, 2.003, 20.181], [-4.951, 5.01, 20.184], [-4.441, 2.504, 20.886], [0.57, 1.497, 20.936], [-2.436, 4.507, 20.918], [2.582, 3.496, 20.924]]}, "structure_relaxed_in_r2scan": {"lattice_angstrom": [[4.013, 4.013, 0.0], [-8.027, 4.013, 0.0], [5.656, -1.341, 34.933]], "species": ["W", "W", "W", "W", "Ir", "Ir", "Ir", "Ir", "Ir", "Ir", "Ir", "Ir", "Ge", "Ge", "Ge", "Ge", "Ge", "Ge", "Ge", "Ge", "Ge", "Ge", "Ge", "Ge", "Ge", "Ge", "Ge", "Ge", "Ge", "Ge", "Ge", "Ge", "Ge", "Ge", "Ge", "Ge", "Ge", "Ge", "Ge", "Ge", "Ge", "Ge", "Ge", "Ge", "Ge", "Ge", "Ge", "Ge", "Ge", "Ge", "Ge", "Ge", "Ge", "Ge", "Ge", "Ge", "Ge", "Ge", "Ir", "Ge", "Ge", "Ge", "Ir", "Ir", "Ge", "Ir", "Ir", "Ir", "Ir", "Ir", "W", "W", "W", "W", "W", "W", "W", "W", "Ir", "Ir", "Ir", "Ir", "Ir", "Ir", "Ir", "Ir", "W", "W", "W", "W"], "cartesian_positions_angstrom": [[0.436, 5.343, -12.368], [-1.596, 3.325, -12.358], [-4.546, 6.367, -12.395], [-6.563, 4.355, -12.347], [-4.09, 3.85, -11.583], [-2.073, 5.83, -11.634], [0.944, 2.872, -11.72], [-1.071, 0.779, -11.671], [-2.541, 2.214, -9.88], [-3.454, 7.369, -9.74], [-5.609, 5.594, -9.872], [-0.56, 4.23, -9.719], [-0.048, 1.804, -9.616], [-4.99, 2.622, -9.463], [-3.128, 4.791, -9.358], [1.912, 3.888, -8.968], [-5.788, 4.32, -7.782], [-0.655, 4.027, -7.172], [-8.18, 3.911, -7.151], [-3.239, 3.968, -6.903], [-4.012, 5.969, -5.651], [-0.043, 2.028, -5.77], [0.019, 5.936, -5.694], [-2.007, 2.007, -4.257], [-2.007, 6.02, -4.257], [-6.02, 6.02, -4.257], [-2.007, 4.013, -2.838], [-6.02, 4.013, -2.838], [2.007, 4.013, -2.838], [0.0, 0.0, -1.419], [0.0, 4.013, -1.419], [-4.013, 4.013, -1.419], [0.0, 2.007, 0.0], [0.0, 6.02, 0.0], [-4.013, 6.02, 0.0], [-2.007, 6.02, 1.419], [2.007, 2.007, 1.419], [-2.007, 2.007, 1.419], [-6.02, 4.013, 2.838], [2.007, 4.013, 2.838], [-2.007, 4.013, 2.838], [0.0, 4.013, 4.257], [-4.013, 4.013, 4.257], [-8.027, 4.013, 4.257], [-0.009, 6.008, 5.69], [-4.003, 6.037, 5.684], [0.006, 2.001, 5.678], [2.011, 2.107, 7.096], [-2.0, 1.929, 7.093], [-2.014, 6.0, 7.13], [-5.946, 4.101, 8.426], [-2.028, 3.903, 8.5], [1.927, 4.035, 8.685], [-7.925, 4.083, 9.872], [-4.03, 3.798, 9.943], [-0.202, 4.176, 10.15], [-3.084, 5.941, 10.847], [0.123, 2.009, 11.501], [-0.703, 6.113, 11.638], [1.216, 5.013, 12.969], [-5.97, 3.999, 13.013], [-4.209, 6.142, 13.014], [1.498, 2.5, 13.487], [-0.445, 0.546, 13.523], [-1.572, 4.99, 13.646], [-3.473, 3.482, 13.591], [-2.928, 6.971, 15.194], [0.067, 4.003, 15.293], [-1.949, 2.014, 15.318], [-4.925, 5.002, 15.302], [0.574, 1.487, 15.958], [2.593, 3.512, 16.015], [-4.433, 2.512, 16.058], [-2.45, 4.474, 16.103], [1.077, 5.005, 17.67], [-5.958, 4.008, 17.674], [-0.924, 2.981, 17.698], [-3.962, 6.002, 17.686], [-1.438, 5.506, 18.438], [-0.429, 0.483, 18.415], [-3.447, 3.497, 18.431], [1.578, 2.494, 18.422], [0.071, 3.999, 20.164], [-2.946, 7.009, 20.168], [-1.923, 1.995, 20.158], [-4.948, 4.998, 20.165], [-4.444, 2.492, 20.862], [0.57, 1.493, 20.918], [-2.439, 4.503, 20.928], [2.574, 3.483, 20.892]]}}, {"contact_face": "(100)", "contact_strains_percent": [2.6, -2.0], "area_angstrom2": 80.5, "formula": "Ge86Ir38W36", "electron_barrier_eV": 0.55, "hole_barrier_eV": 0.1, "interface_energy_J_per_m2": 1.51, "rough_electron_barriers_at_the_semiconductors_upper_and_lower_faces_from_the_field_in_its_middle_eV": [0.61, 0.5], "k_mesh": [6, 2, 1], "largest_force_eV_per_angstrom": 0.096, "relaxation_settled": true, "thickest_mixed_layer_angstrom": 0.3, "contact_atoms": 74, "contact_atoms_over_3.6_angstrom_from_the_semiconductors": 48, "structure_from_the_learned_potential": {"lattice_angstrom": [[4.013, 4.013, 0.0], [-12.04, 8.027, 0.0], [-5.739, 1.646, 38.118]], "species": ["Ir", "Ir", "Ir", "W", "Ir", "Ir", "Ir", "W", "W", "W", "W", "W", "W", "W", "W", "W", "W", "W", "Ir", "Ir", "Ir", "Ir", "Ir", "Ir", "Ge", "Ge", "Ge", "Ge", "Ge", "Ge", "Ir", "Ge", "Ge", "Ge", "Ge", "Ge", "Ge", "Ge", "Ge", "Ge", "Ge", "Ge", "Ge", "Ge", "Ge", "Ge", "Ge", "Ge", "Ge", "Ge", "Ge", "Ge", "Ge", "Ge", "Ge", "Ge", "Ge", "Ge", "Ge", "Ge", "Ge", "Ge", "Ge", "Ge", "Ge", "Ge", "Ge", "Ge", "Ge", "Ge", "Ge", "Ge", "Ge", "Ge", "Ge", "Ge", "Ge", "Ge", "Ge", "Ge", "Ge", "Ge", "Ge", "Ge", "Ge", "Ge", "Ge", "Ge", "Ge", "Ge", "Ge", "Ge", "Ge", "Ge", "Ge", "Ge", "Ge", "Ge", "Ge", "Ge", "Ge", "Ge", "Ge", "Ge", "Ge", "Ge", "Ir", "Ge", "Ge", "Ge", "Ge", "Ge", "Ir", "Ir", "Ir", "Ir", "Ir", "W", "Ir", "W", "W", "W", "W", "W", "W", "W", "W", "W", "W", "W", "Ir", "Ir", "Ir", "Ir", "Ir", "Ir", "W", "W", "W", "W", "W", "W", "Ir", "Ir", "Ir", "Ir", "Ir", "Ir", "Ir", "Ir", "Ir", "Ir", "Ir", "Ir", "W", "W", "W", "W", "W", "W"], "cartesian_positions_angstrom": [[-3.45, 5.449, -15.843], [-1.44, 7.47, -15.816], [-6.81, 8.828, -15.787], [-6.138, 6.143, -15.812], [-0.118, 2.106, -15.773], [1.907, 4.12, -15.764], [-8.793, 6.777, -15.753], [-0.771, 4.799, -15.783], [-2.785, 2.768, -15.776], [-4.118, 8.133, -15.77], [-9.488, 9.47, -15.742], [-7.458, 11.482, -15.727], [-2.942, 6.921, -13.704], [-4.975, 5.02, -13.696], [0.393, 3.611, -13.642], [-8.307, 8.308, -13.625], [-1.634, 1.617, -13.625], [-6.295, 10.355, -13.615], [-5.631, 7.667, -13.623], [-2.254, 4.224, -13.617], [-10.976, 8.954, -13.54], [-0.299, 6.316, -13.543], [-8.943, 10.97, -13.525], [-7.555, 5.566, -13.487], [-3.598, 4.56, -11.556], [-4.423, 7.326, -11.541], [0.154, 2.155, -11.439], [0.267, 5.033, -11.446], [-8.257, 6.904, -11.431], [-8.147, 9.783, -11.409], [-2.029, 8.009, -11.32], [-1.817, 5.74, -10.231], [-6.196, 6.261, -10.124], [-1.892, 1.905, -10.017], [-6.114, 10.111, -10.002], [-10.021, 10.024, -9.842], [-6.017, 4.033, -8.72], [-1.97, 3.942, -8.53], [2.095, 4.016, -8.472], [-10.102, 8.013, -8.471], [-6.04, 8.118, -8.501], [-4.039, 4.022, -7.202], [-3.972, 8.025, -7.187], [0.037, 4.017, -7.105], [-8.053, 8.028, -7.093], [4.021, 4.013, -7.003], [0.007, 2.034, -5.653], [-8.015, 5.999, -5.699], [-8.033, 10.012, -5.648], [-0.008, 6.048, -5.707], [-4.011, 6.02, -5.724], [-6.02, 10.033, -4.257], [-2.007, 6.02, -4.257], [-6.02, 6.02, -4.257], [2.007, 2.007, -4.257], [-2.007, 2.007, -4.257], [-10.033, 8.027, -2.838], [-2.007, 8.027, -2.838], [-6.02, 8.027, -2.838], [2.007, 4.013, -2.838], [-2.007, 4.013, -2.838], [-4.013, 8.027, -1.419], [0.0, 4.013, -1.419], [-4.013, 4.013, -1.419], [-8.027, 8.027, -1.419], [4.013, 4.013, -1.419], [-8.027, 6.02, 0.0], [0.0, 6.02, 0.0], [-4.013, 6.02, 0.0], [-8.027, 10.033, 0.0], [0.0, 2.007, 0.0], [-2.007, 6.02, 1.419], [2.007, 2.007, 1.419], [-2.007, 2.007, 1.419], [-6.02, 6.02, 1.419], [-6.02, 10.033, 1.419], [-2.007, 8.027, 2.838], [2.007, 4.013, 2.838], [-2.007, 4.013, 2.838], [-6.02, 8.027, 2.838], [-10.033, 8.027, 2.838], [0.0, 4.013, 4.257], [-8.027, 8.027, 4.257], [4.013, 4.013, 4.257], [-4.013, 4.013, 4.257], [-4.013, 8.027, 4.257], [-0.041, 6.02, 5.727], [-8.062, 10.03, 5.62], [-0.042, 2.022, 5.675], [-3.982, 6.016, 5.742], [-7.946, 6.011, 5.674], [-6.022, 10.049, 6.929], [-10.052, 10.017, 7.046], [-2.034, 2.085, 7.137], [-5.978, 5.94, 7.211], [-2.009, 6.016, 7.275], [-6.062, 8.12, 8.37], [2.074, 4.017, 8.424], [-10.096, 7.964, 8.398], [-2.145, 3.996, 8.733], [-5.941, 3.971, 8.832], [-8.081, 8.095, 9.727], [-4.161, 8.258, 9.874], [0.112, 3.835, 9.892], [-7.996, 11.967, 9.926], [-4.644, 4.099, 11.155], [-2.168, 3.791, 11.211], [0.763, 1.85, 11.292], [-8.363, 9.943, 11.298], [-7.952, 6.259, 11.316], [-5.053, 6.576, 11.36], [1.036, 5.534, 11.39], [-0.547, 2.488, 13.364], [-1.812, 7.776, 13.372], [-3.768, 5.743, 13.364], [-7.172, 9.14, 13.392], [-9.196, 7.114, 13.399], [-4.466, 8.423, 13.439], [1.551, 4.425, 13.469], [-7.802, 11.798, 13.47], [-1.126, 5.07, 13.497], [-9.853, 9.778, 13.483], [-6.509, 6.449, 13.504], [-3.203, 3.09, 13.557], [-3.329, 7.266, 15.585], [-6.666, 10.626, 15.579], [-5.326, 5.247, 15.598], [-8.676, 8.594, 15.592], [0.015, 3.923, 15.635], [-1.988, 1.914, 15.641], [-5.987, 7.947, 15.61], [0.668, 1.259, 15.62], [-8.011, 5.921, 15.628], [-2.654, 4.596, 15.653], [2.713, 3.248, 15.64], [-0.674, 6.589, 15.682], [-9.851, 9.777, 17.866], [-1.162, 5.091, 17.91], [-4.499, 8.435, 17.875], [-7.844, 11.786, 17.878], [-3.169, 3.088, 17.899], [-6.503, 6.434, 17.861], [-0.504, 2.434, 17.881], [-3.85, 5.778, 17.87], [-7.19, 9.123, 17.847], [1.502, 4.44, 17.879], [-1.848, 7.79, 17.867], [-9.197, 7.116, 17.846], [0.692, 1.241, 20.092], [-2.655, 4.579, 20.114], [-5.994, 7.924, 20.073], [2.694, 3.243, 20.089], [-0.648, 6.588, 20.117], [-7.994, 5.912, 20.082], [0.01, 3.932, 20.097], [-3.335, 7.265, 20.08], [-6.68, 10.614, 20.056], [-1.999, 1.922, 20.102], [-5.337, 5.264, 20.086], [-8.686, 8.611, 20.059]]}, "structure_relaxed_in_r2scan": {"lattice_angstrom": [[4.013, 4.013, 0.0], [-12.04, 8.027, 0.0], [-5.787, 1.655, 38.04]], "species": ["Ir", "Ir", "Ir", "W", "Ir", "Ir", "Ir", "W", "W", "W", "W", "W", "W", "W", "W", "W", "W", "W", "Ir", "Ir", "Ir", "Ir", "Ir", "Ir", "Ge", "Ge", "Ge", "Ge", "Ge", "Ge", "Ir", "Ge", "Ge", "Ge", "Ge", "Ge", "Ge", "Ge", "Ge", "Ge", "Ge", "Ge", "Ge", "Ge", "Ge", "Ge", "Ge", "Ge", "Ge", "Ge", "Ge", "Ge", "Ge", "Ge", "Ge", "Ge", "Ge", "Ge", "Ge", "Ge", "Ge", "Ge", "Ge", "Ge", "Ge", "Ge", "Ge", "Ge", "Ge", "Ge", "Ge", "Ge", "Ge", "Ge", "Ge", "Ge", "Ge", "Ge", "Ge", "Ge", "Ge", "Ge", "Ge", "Ge", "Ge", "Ge", "Ge", "Ge", "Ge", "Ge", "Ge", "Ge", "Ge", "Ge", "Ge", "Ge", "Ge", "Ge", "Ge", "Ge", "Ge", "Ge", "Ge", "Ge", "Ge", "Ge", "Ir", "Ge", "Ge", "Ge", "Ge", "Ge", "Ir", "Ir", "Ir", "Ir", "Ir", "W", "Ir", "W", "W", "W", "W", "W", "W", "W", "W", "W", "W", "W", "Ir", "Ir", "Ir", "Ir", "Ir", "Ir", "W", "W", "W", "W", "W", "W", "Ir", "Ir", "Ir", "Ir", "Ir", "Ir", "Ir", "Ir", "Ir", "Ir", "Ir", "Ir", "W", "W", "W", "W", "W", "W"], "cartesian_positions_angstrom": [[-3.418, 5.457, -15.784], [-1.392, 7.468, -15.768], [-6.769, 8.82, -15.759], [-6.092, 6.136, -15.737], [-0.069, 2.107, -15.722], [1.946, 4.136, -15.722], [-8.755, 6.774, -15.683], [-0.726, 4.803, -15.742], [-2.735, 2.79, -15.694], [-4.082, 8.133, -15.714], [-9.44, 9.472, -15.685], [-7.416, 11.472, -15.664], [-2.89, 6.943, -13.69], [-4.958, 5.005, -13.661], [0.45, 3.618, -13.629], [-8.25, 8.297, -13.608], [-1.591, 1.6, -13.587], [-6.274, 10.333, -13.569], [-5.604, 7.658, -13.559], [-2.208, 4.294, -13.542], [-10.968, 8.971, -13.46], [-0.265, 6.361, -13.421], [-8.915, 10.972, -13.486], [-7.534, 5.553, -13.403], [-3.602, 4.091, -11.524], [-4.437, 7.549, -11.479], [0.129, 2.199, -11.384], [0.249, 4.967, -11.396], [-8.208, 6.949, -11.378], [-8.152, 9.783, -11.386], [-2.053, 7.976, -11.219], [-1.9, 5.629, -10.384], [-6.141, 6.277, -10.147], [-1.934, 1.954, -9.991], [-6.086, 10.088, -10.022], [-10.031, 10.019, -9.834], [-6.038, 4.084, -8.677], [-2.027, 3.998, -8.5], [2.074, 4.024, -8.464], [-10.112, 7.999, -8.467], [-6.032, 8.102, -8.471], [-4.073, 4.018, -7.162], [-3.974, 8.026, -7.153], [0.01, 4.025, -7.112], [-8.063, 8.025, -7.095], [4.009, 4.011, -7.0], [0.002, 2.034, -5.657], [-8.016, 6.011, -5.688], [-8.033, 10.013, -5.648], [-0.014, 6.035, -5.693], [-4.015, 6.02, -5.703], [-6.02, 10.033, -4.257], [-2.007, 6.02, -4.257], [-6.02, 6.02, -4.257], [2.007, 2.007, -4.257], [-2.007, 2.007, -4.257], [-10.033, 8.027, -2.838], [-2.007, 8.027, -2.838], [-6.02, 8.027, -2.838], [2.007, 4.013, -2.838], [-2.007, 4.013, -2.838], [-4.013, 8.027, -1.419], [0.0, 4.013, -1.419], [-4.013, 4.013, -1.419], [-8.027, 8.027, -1.419], [4.013, 4.013, -1.419], [-8.027, 6.02, 0.0], [0.0, 6.02, 0.0], [-4.013, 6.02, 0.0], [-8.027, 10.033, 0.0], [0.0, 2.007, 0.0], [-2.007, 6.02, 1.419], [2.007, 2.007, 1.419], [-2.007, 2.007, 1.419], [-6.02, 6.02, 1.419], [-6.02, 10.033, 1.419], [-2.007, 8.027, 2.838], [2.007, 4.013, 2.838], [-2.007, 4.013, 2.838], [-6.02, 8.027, 2.838], [-10.033, 8.027, 2.838], [0.0, 4.013, 4.257], [-8.027, 8.027, 4.257], [4.013, 4.013, 4.257], [-4.013, 4.013, 4.257], [-4.013, 8.027, 4.257], [-0.038, 6.016, 5.699], [-8.066, 10.032, 5.621], [-0.029, 2.021, 5.665], [-3.992, 6.022, 5.728], [-7.958, 6.011, 5.674], [-6.031, 10.049, 6.932], [-10.054, 10.0, 7.057], [-2.034, 2.088, 7.103], [-5.981, 5.952, 7.201], [-2.003, 6.025, 7.228], [-6.059, 8.121, 8.376], [2.059, 4.026, 8.386], [-10.098, 7.95, 8.418], [-2.151, 4.007, 8.671], [-5.869, 3.975, 8.797], [-8.078, 8.099, 9.758], [-4.098, 8.238, 9.822], [0.141, 3.916, 9.934], [-8.027, 12.01, 9.938], [-4.56, 4.088, 11.173], [-2.068, 3.803, 11.135], [0.804, 1.907, 11.261], [-8.369, 9.966, 11.289], [-7.828, 6.201, 11.269], [-5.009, 6.621, 11.359], [1.374, 5.525, 11.354], [-0.537, 2.48, 13.322], [-1.798, 7.736, 13.346], [-3.784, 5.737, 13.351], [-7.17, 9.13, 13.363], [-9.187, 7.094, 13.33], [-4.472, 8.443, 13.43], [1.553, 4.415, 13.438], [-7.822, 11.775, 13.462], [-1.149, 5.046, 13.499], [-9.858, 9.786, 13.488], [-6.494, 6.451, 13.498], [-3.192, 3.118, 13.536], [-3.327, 7.266, 15.556], [-6.674, 10.616, 15.542], [-5.338, 5.229, 15.566], [-8.673, 8.595, 15.555], [0.012, 3.912, 15.596], [-2.005, 1.896, 15.596], [-5.986, 7.937, 15.591], [0.669, 1.256, 15.576], [-8.011, 5.923, 15.587], [-2.647, 4.588, 15.621], [2.715, 3.24, 15.636], [-0.665, 6.583, 15.658], [-9.866, 9.772, 17.87], [-1.166, 5.096, 17.896], [-4.503, 8.445, 17.856], [-7.845, 11.793, 17.864], [-3.179, 3.095, 17.894], [-6.514, 6.439, 17.857], [-0.499, 2.419, 17.837], [-3.841, 5.772, 17.824], [-7.185, 9.117, 17.795], [1.502, 4.432, 17.821], [-1.843, 7.781, 17.824], [-9.183, 7.105, 17.801], [0.682, 1.244, 20.094], [-2.662, 4.591, 20.114], [-6.0, 7.938, 20.07], [2.681, 3.261, 20.075], [-0.66, 6.6, 20.108], [-8.003, 5.928, 20.086], [0.008, 3.932, 20.052], [-3.342, 7.266, 20.039], [-6.684, 10.612, 20.001], [-2.007, 1.913, 20.052], [-5.341, 5.256, 20.039], [-8.684, 8.608, 20.013]]}}, {"contact_face": "(001)", "contact_strains_percent": [6.2, 2.6], "area_angstrom2": 80.5, "formula": "Ge80Ir36W24", "electron_barrier_eV": 0.51, "hole_barrier_eV": 0.14, "interface_energy_J_per_m2": 0.81, "k_mesh": [6, 2, 1], "largest_force_eV_per_angstrom": 0.094, "relaxation_settled": true, "thickest_mixed_layer_angstrom": 0.5, "contact_atoms": 60, "contact_atoms_over_3.6_angstrom_from_the_semiconductors": 24, "structure_from_the_learned_potential": {"lattice_angstrom": [[4.013, 4.013, 0.0], [-12.04, 8.027, 0.0], [-3.62, 1.585, 33.304]], "species": ["W", "W", "W", "W", "W", "W", "Ir", "Ir", "Ir", "Ir", "Ir", "Ir", "Ir", "Ir", "Ir", "Ir", "Ir", "Ge", "Ge", "Ge", "Ge", "Ge", "Ir", "Ge", "Ge", "Ge", "Ge", "Ge", "Ge", "Ge", "Ge", "Ge", "Ge", "Ge", "Ge", "Ge", "Ge", "Ge", "Ge", "Ge", "Ge", "Ge", "Ge", "Ge", "Ge", "Ge", "Ge", "Ge", "Ge", "Ge", "Ge", "Ge", "Ge", "Ge", "Ge", "Ge", "Ge", "Ge", "Ge", "Ge", "Ge", "Ge", "Ge", "Ge", "Ge", "Ge", "Ge", "Ge", "Ge", "Ge", "Ge", "Ge", "Ge", "Ge", "Ge", "Ge", "Ge", "Ge", "Ge", "Ge", "Ge", "Ge", "Ge", "Ge", "Ge", "Ge", "Ge", "Ge", "Ge", "Ge", "Ge", "Ge", "Ge", "Ir", "Ge", "Ge", "Ge", "Ge", "Ge", "Ir", "Ir", "Ir", "Ir", "Ir", "Ir", "Ir", "Ir", "Ir", "Ir", "Ir", "W", "W", "W", "W", "W", "W", "W", "W", "W", "W", "W", "W", "Ir", "Ir", "Ir", "Ir", "Ir", "Ir", "Ir", "Ir", "Ir", "Ir", "Ir", "Ir", "W", "W", "W", "W", "W", "W"], "cartesian_positions_angstrom": [[-4.311, 4.243, -14.21], [-2.325, 6.211, -14.202], [-1.033, 1.014, -14.141], [0.951, 2.972, -14.142], [-7.654, 7.666, -14.173], [-5.74, 9.624, -14.155], [-6.97, 4.931, -13.759], [-5.055, 6.937, -13.684], [-8.425, 10.36, -13.538], [0.298, 5.657, -13.431], [-10.343, 8.281, -13.453], [-1.7, 3.641, -13.395], [2.001, 3.956, -11.866], [-1.528, 7.407, -11.901], [-8.446, 6.317, -11.862], [-3.576, 5.453, -11.836], [0.004, 1.943, -11.704], [-8.611, 8.767, -11.6], [-3.889, 7.919, -11.651], [-7.664, 11.562, -11.44], [-3.184, 3.08, -11.406], [-0.362, 4.382, -11.349], [-6.267, 8.079, -11.375], [-5.905, 5.705, -10.766], [1.864, 1.973, -10.061], [-6.048, 10.333, -10.038], [-1.982, 5.734, -9.95], [-1.674, 1.943, -9.871], [-6.112, 8.142, -8.79], [-5.972, 4.025, -8.726], [2.022, 3.938, -8.487], [-10.046, 8.133, -8.384], [-1.938, 3.902, -8.326], [-4.051, 8.038, -7.33], [-7.965, 8.031, -7.146], [-4.059, 4.024, -7.119], [3.999, 3.988, -7.033], [0.068, 4.027, -6.999], [0.003, 1.995, -5.642], [-8.023, 5.984, -5.75], [-8.016, 9.997, -5.659], [-0.002, 6.062, -5.651], [-4.027, 6.079, -5.746], [-6.02, 10.033, -4.257], [-2.007, 6.02, -4.257], [-6.02, 6.02, -4.257], [2.007, 2.007, -4.257], [-2.007, 2.007, -4.257], [-10.033, 8.027, -2.838], [-2.007, 8.027, -2.838], [-6.02, 8.027, -2.838], [2.007, 4.013, -2.838], [-2.007, 4.013, -2.838], [-4.013, 8.027, -1.419], [0.0, 4.013, -1.419], [-4.013, 4.013, -1.419], [-8.027, 8.027, -1.419], [4.013, 4.013, -1.419], [-8.027, 6.02, 0.0], [0.0, 6.02, 0.0], [-4.013, 6.02, 0.0], [-8.027, 10.033, 0.0], [0.0, 2.007, 0.0], [-2.007, 6.02, 1.419], [2.007, 2.007, 1.419], [-2.007, 2.007, 1.419], [-6.02, 6.02, 1.419], [-6.02, 10.033, 1.419], [-2.007, 8.027, 2.838], [2.007, 4.013, 2.838], [-2.007, 4.013, 2.838], [-6.02, 8.027, 2.838], [-10.033, 8.027, 2.838], [0.0, 4.013, 4.257], [-8.027, 8.027, 4.257], [4.013, 4.013, 4.257], [-4.013, 4.013, 4.257], [-4.013, 8.027, 4.257], [0.061, 6.022, 5.627], [-7.967, 10.044, 5.699], [-0.028, 1.998, 5.639], [-4.062, 6.008, 5.69], [-8.058, 6.022, 5.822], [-1.957, 5.905, 6.933], [1.997, 2.109, 6.953], [-1.996, 1.929, 7.102], [-5.994, 6.005, 7.27], [-6.092, 10.13, 7.315], [-1.996, 7.739, 8.55], [-1.684, 3.956, 8.47], [-10.06, 8.298, 8.573], [1.851, 3.963, 8.642], [-5.883, 7.647, 9.332], [-6.242, 10.038, 9.879], [-0.385, 6.388, 9.984], [-3.166, 5.047, 10.05], [0.355, 1.512, 9.98], [-7.887, 5.869, 10.22], [-8.58, 10.743, 10.128], [0.004, 3.934, 10.292], [-3.568, 7.421, 10.451], [-2.018, 1.941, 10.452], [-5.527, 5.359, 10.532], [-8.438, 8.292, 10.386], [-1.683, 5.604, 12.041], [-3.7, 3.611, 12.078], [1.706, 2.23, 11.988], [-0.386, 0.294, 12.068], [-5.066, 8.926, 12.253], [-6.984, 6.929, 12.316], [-9.762, 7.602, 12.659], [-7.668, 9.664, 12.684], [-1.012, 2.975, 12.739], [0.984, 4.931, 12.735], [-4.321, 6.232, 12.846], [-6.342, 4.184, 12.838], [-0.649, 6.566, 14.441], [-7.987, 5.87, 14.465], [0.72, 1.202, 14.345], [-2.644, 4.569, 14.448], [-5.938, 7.876, 14.525], [2.7, 3.228, 14.369], [-3.304, 7.224, 15.184], [-6.676, 10.596, 15.054], [-1.984, 1.898, 15.075], [-5.318, 5.208, 15.174], [-8.679, 8.588, 15.01], [0.024, 3.902, 15.088], [-1.614, 5.534, 16.824], [-5.014, 8.921, 16.817], [-0.337, 0.235, 16.75], [-3.618, 3.522, 16.812], [-7.023, 6.917, 16.797], [1.676, 2.244, 16.729], [-6.291, 4.199, 17.509], [-9.728, 7.659, 17.343], [-0.958, 2.858, 17.466], [-4.304, 6.201, 17.512], [-7.756, 9.643, 17.399], [1.076, 4.867, 17.488]]}, "structure_relaxed_in_r2scan": {"lattice_angstrom": [[4.013, 4.013, 0.0], [-12.04, 8.027, 0.0], [-3.633, 1.613, 33.315]], "species": ["W", "W", "W", "W", "W", "W", "Ir", "Ir", "Ir", "Ir", "Ir", "Ir", "Ir", "Ir", "Ir", "Ir", "Ir", "Ge", "Ge", "Ge", "Ge", "Ge", "Ir", "Ge", "Ge", "Ge", "Ge", "Ge", "Ge", "Ge", "Ge", "Ge", "Ge", "Ge", "Ge", "Ge", "Ge", "Ge", "Ge", "Ge", "Ge", "Ge", "Ge", "Ge", "Ge", "Ge", "Ge", "Ge", "Ge", "Ge", "Ge", "Ge", "Ge", "Ge", "Ge", "Ge", "Ge", "Ge", "Ge", "Ge", "Ge", "Ge", "Ge", "Ge", "Ge", "Ge", "Ge", "Ge", "Ge", "Ge", "Ge", "Ge", "Ge", "Ge", "Ge", "Ge", "Ge", "Ge", "Ge", "Ge", "Ge", "Ge", "Ge", "Ge", "Ge", "Ge", "Ge", "Ge", "Ge", "Ge", "Ge", "Ge", "Ge", "Ir", "Ge", "Ge", "Ge", "Ge", "Ge", "Ir", "Ir", "Ir", "Ir", "Ir", "Ir", "Ir", "Ir", "Ir", "Ir", "Ir", "W", "W", "W", "W", "W", "W", "W", "W", "W", "W", "W", "W", "Ir", "Ir", "Ir", "Ir", "Ir", "Ir", "Ir", "Ir", "Ir", "Ir", "Ir", "Ir", "W", "W", "W", "W", "W", "W"], "cartesian_positions_angstrom": [[-4.387, 4.334, -14.16], [-2.425, 6.299, -14.177], [-1.106, 1.081, -14.124], [0.882, 3.049, -14.114], [-7.758, 7.713, -14.183], [-5.786, 9.703, -14.186], [-7.04, 5.033, -13.718], [-5.14, 7.005, -13.634], [-8.524, 10.44, -13.545], [0.235, 5.717, -13.456], [-10.417, 8.353, -13.484], [-1.764, 3.703, -13.414], [1.945, 4.044, -11.815], [-1.566, 7.444, -11.886], [-8.593, 6.388, -11.899], [-3.589, 5.5, -11.807], [-0.044, 1.994, -11.709], [-8.54, 8.819, -11.652], [-3.922, 8.002, -11.656], [-7.705, 11.609, -11.469], [-3.215, 3.092, -11.421], [-0.451, 4.449, -11.38], [-6.252, 8.015, -11.15], [-5.829, 5.642, -10.638], [1.866, 1.993, -10.158], [-6.13, 10.367, -10.053], [-2.039, 5.795, -9.907], [-1.694, 1.991, -9.863], [-6.12, 8.193, -8.691], [-5.98, 4.054, -8.638], [2.01, 3.927, -8.536], [-10.055, 8.157, -8.397], [-1.952, 3.931, -8.32], [-4.058, 8.035, -7.264], [-7.999, 8.028, -7.112], [-4.045, 4.005, -7.084], [3.984, 3.995, -7.064], [0.064, 4.023, -7.022], [0.001, 1.994, -5.652], [-8.025, 5.99, -5.715], [-8.022, 10.018, -5.658], [0.003, 6.038, -5.643], [-4.028, 6.061, -5.719], [-6.02, 10.033, -4.257], [-2.007, 6.02, -4.257], [-6.02, 6.02, -4.257], [2.007, 2.007, -4.257], [-2.007, 2.007, -4.257], [-10.033, 8.027, -2.838], [-2.007, 8.027, -2.838], [-6.02, 8.027, -2.838], [2.007, 4.013, -2.838], [-2.007, 4.013, -2.838], [-4.013, 8.027, -1.419], [0.0, 4.013, -1.419], [-4.013, 4.013, -1.419], [-8.027, 8.027, -1.419], [4.013, 4.013, -1.419], [-8.027, 6.02, 0.0], [0.0, 6.02, 0.0], [-4.013, 6.02, 0.0], [-8.027, 10.033, 0.0], [0.0, 2.007, 0.0], [-2.007, 6.02, 1.419], [2.007, 2.007, 1.419], [-2.007, 2.007, 1.419], [-6.02, 6.02, 1.419], [-6.02, 10.033, 1.419], [-2.007, 8.027, 2.838], [2.007, 4.013, 2.838], [-2.007, 4.013, 2.838], [-6.02, 8.027, 2.838], [-10.033, 8.027, 2.838], [0.0, 4.013, 4.257], [-8.027, 8.027, 4.257], [4.013, 4.013, 4.257], [-4.013, 4.013, 4.257], [-4.013, 8.027, 4.257], [0.061, 6.022, 5.637], [-7.989, 10.04, 5.692], [-0.026, 1.998, 5.655], [-4.042, 6.004, 5.675], [-8.059, 6.023, 5.788], [-1.956, 5.927, 6.933], [1.994, 2.128, 6.978], [-1.993, 1.912, 7.129], [-5.992, 6.042, 7.205], [-6.09, 10.169, 7.256], [-2.037, 7.798, 8.513], [-1.694, 3.982, 8.465], [-10.121, 8.329, 8.612], [1.866, 3.989, 8.741], [-5.816, 7.594, 9.23], [-6.225, 9.975, 9.724], [-0.454, 6.443, 10.009], [-3.189, 5.065, 10.053], [0.327, 1.555, 10.02], [-7.909, 5.957, 10.231], [-8.515, 10.792, 10.194], [-0.034, 3.978, 10.3], [-3.575, 7.469, 10.416], [-2.062, 2.024, 10.403], [-5.549, 5.388, 10.504], [-8.574, 8.359, 10.461], [-1.744, 5.681, 12.044], [-3.756, 3.678, 12.095], [1.647, 2.298, 12.024], [-0.486, 0.376, 12.093], [-5.113, 8.971, 12.224], [-7.019, 7.005, 12.286], [-9.788, 7.666, 12.722], [-7.728, 9.706, 12.701], [-1.087, 3.055, 12.724], [0.892, 5.026, 12.702], [-4.393, 6.312, 12.804], [-6.426, 4.28, 12.803], [-0.719, 6.647, 14.459], [-8.058, 5.951, 14.434], [0.673, 1.276, 14.372], [-2.709, 4.636, 14.46], [-6.023, 7.97, 14.533], [2.645, 3.262, 14.418], [-3.376, 7.291, 15.159], [-6.738, 10.661, 15.086], [-2.026, 1.946, 15.07], [-5.382, 5.287, 15.158], [-8.742, 8.657, 15.044], [-0.033, 3.974, 15.084], [-1.694, 5.626, 16.844], [-5.06, 8.986, 16.814], [-0.391, 0.308, 16.769], [-3.69, 3.606, 16.831], [-7.08, 6.982, 16.805], [1.633, 2.295, 16.745], [-6.39, 4.294, 17.492], [-9.748, 7.682, 17.359], [-1.027, 2.926, 17.428], [-4.389, 6.302, 17.502], [-7.77, 9.675, 17.458], [1.021, 4.952, 17.468]]}}, {"contact_face": "(001)", "contact_strains_percent": [3.5, -5.3], "area_angstrom2": 96.6, "formula": "Ge93Ir47W32", "electron_barrier_eV": 0.63, "hole_barrier_eV": 0.02, "interface_energy_J_per_m2": 0.99, "rough_electron_barriers_at_the_semiconductors_upper_and_lower_faces_from_the_field_in_its_middle_eV": [0.47, 0.79], "k_mesh": [4, 4, 1], "largest_force_eV_per_angstrom": 0.097, "relaxation_settled": true, "thickest_mixed_layer_angstrom": 1.5, "contact_atoms": 79, "contact_atoms_over_3.6_angstrom_from_the_semiconductors": 37, "structure_from_the_learned_potential": {"lattice_angstrom": [[4.013, 8.027, 0.0], [-8.027, 8.027, 0.0], [0.851, -3.652, 33.533]], "species": ["W", "W", "W", "W", "W", "W", "W", "W", "Ir", "Ir", "Ir", "Ir", "Ir", "Ir", "Ir", "Ir", "Ge", "Ir", "Ir", "Ir", "Ir", "Ir", "Ir", "Ge", "Ge", "Ge", "Ge", "Ge", "Ge", "Ir", "Ge", "Ge", "Ge", "Ge", "Ge", "Ge", "Ge", "Ge", "Ge", "Ge", "Ge", "Ge", "Ge", "Ge", "Ge", "Ge", "Ge", "Ge", "Ge", "Ge", "Ge", "Ge", "Ge", "Ge", "Ge", "Ge", "Ge", "Ge", "Ge", "Ge", "Ge", "Ge", "Ge", "Ge", "Ge", "Ge", "Ge", "Ge", "Ge", "Ge", "Ge", "Ge", "Ge", "Ge", "Ge", "Ge", "Ge", "Ge", "Ge", "Ge", "Ge", "Ge", "Ge", "Ge", "Ge", "Ge", "Ge", "Ge", "Ge", "Ge", "Ge", "Ge", "Ge", "Ge", "Ge", "Ge", "Ge", "Ge", "Ge", "Ge", "Ge", "Ge", "Ge", "Ge", "Ge", "Ge", "Ge", "Ge", "Ge", "Ge", "Ir", "Ge", "Ge", "Ge", "Ge", "Ge", "Ir", "Ir", "Ir", "Ir", "Ir", "Ir", "Ge", "Ir", "Ir", "Ir", "Ir", "Ir", "Ir", "Ir", "Ir", "Ir", "W", "W", "W", "W", "W", "W", "W", "W", "W", "W", "W", "W", "W", "W", "W", "W", "Ir", "Ir", "Ir", "Ir", "Ir", "Ir", "Ir", "Ir", "Ir", "Ir", "Ir", "Ir", "Ir", "Ir", "Ir", "Ir", "W", "W", "W", "W", "W", "W", "W", "W"], "cartesian_positions_angstrom": [[-6.465, 8.24, -13.777], [-0.953, 1.25, -13.793], [0.598, 10.318, -13.777], [-3.963, 7.262, -13.778], [-1.44, 6.266, -13.759], [-1.895, 11.292, -13.689], [1.097, 5.199, -13.704], [-4.392, 12.211, -13.649], [0.88, 7.737, -13.221], [-3.604, 4.794, -13.073], [-1.56, 8.807, -13.044], [-4.165, 9.662, -12.896], [1.351, 2.694, -12.93], [3.319, 6.745, -13.009], [-1.182, 3.754, -12.961], [-2.142, 13.796, -12.904], [0.127, 0.748, -11.399], [-2.847, 7.167, -11.376], [-0.429, 10.866, -11.34], [2.328, 4.674, -11.244], [-0.12, 6.17, -11.221], [-3.068, 11.634, -11.123], [-5.644, 7.887, -11.006], [0.502, 8.629, -11.013], [0.04, 3.735, -10.854], [-4.522, 5.404, -10.856], [-3.564, 14.087, -10.851], [-5.093, 10.298, -10.518], [-2.23, 9.41, -10.427], [-1.676, 2.051, -10.378], [-1.835, 5.932, -9.524], [1.632, 6.221, -9.463], [-2.111, 12.646, -8.707], [-5.971, 7.313, -8.6], [-2.138, 3.698, -8.602], [2.181, 8.436, -8.545], [-5.999, 11.928, -8.513], [-2.03, 8.064, -8.338], [-0.131, 12.017, -7.193], [-0.088, 3.96, -7.158], [-7.901, 8.005, -7.134], [0.115, 8.128, -7.101], [-3.982, 12.087, -7.113], [-4.088, 7.973, -7.065], [0.033, 1.985, -5.691], [0.015, 6.026, -5.731], [-0.025, 10.086, -5.665], [-3.999, 5.966, -5.679], [-4.022, 10.039, -5.704], [-4.035, 14.065, -5.666], [-6.02, 6.02, -4.257], [-6.02, 10.033, -4.257], [2.007, 6.02, -4.257], [-2.007, 2.007, -4.257], [-2.007, 6.02, -4.257], [-2.007, 10.033, -4.257], [-6.02, 8.027, -2.838], [-6.02, 12.04, -2.838], [2.007, 8.027, -2.838], [-2.007, 4.013, -2.838], [-2.007, 8.027, -2.838], [-2.007, 12.04, -2.838], [-4.013, 4.013, -1.419], [-4.013, 8.027, -1.419], [-4.013, 12.04, -1.419], [-8.027, 8.027, -1.419], [0.0, 4.013, -1.419], [0.0, 8.027, -1.419], [-4.013, 6.02, 0.0], [-4.013, 10.033, 0.0], [-4.013, 14.047, 0.0], [0.0, 2.007, 0.0], [0.0, 6.02, 0.0], [0.0, 10.033, 0.0], [-2.007, 2.007, 1.419], [-2.007, 6.02, 1.419], [-2.007, 10.033, 1.419], [-6.02, 6.02, 1.419], [-6.02, 10.033, 1.419], [2.007, 6.02, 1.419], [-2.007, 4.013, 2.838], [-2.007, 8.027, 2.838], [-2.007, 12.04, 2.838], [-6.02, 8.027, 2.838], [-6.02, 12.04, 2.838], [2.007, 8.027, 2.838], [-8.027, 8.027, 4.257], [0.0, 4.013, 4.257], [0.0, 8.027, 4.257], [-4.013, 4.013, 4.257], [-4.013, 8.027, 4.257], [-4.013, 12.04, 4.257], [0.123, 2.035, 5.662], [-0.075, 6.011, 5.724], [0.057, 10.055, 5.678], [-4.186, 6.017, 5.724], [-3.968, 10.021, 5.666], [-3.98, 14.013, 5.725], [-1.881, 2.31, 6.993], [2.004, 5.958, 7.079], [-1.955, 10.046, 7.058], [-2.178, 6.129, 7.076], [-5.927, 10.044, 7.156], [-2.09, 13.949, 7.381], [-1.988, 8.123, 8.529], [-1.976, 4.227, 8.591], [2.328, 8.656, 8.654], [-6.299, 8.107, 8.704], [-5.479, 11.827, 8.819], [-2.111, 11.69, 8.879], [2.221, 6.382, 9.394], [-0.144, 7.115, 9.878], [-3.704, 8.86, 10.24], [0.665, 11.123, 10.3], [-0.124, 2.792, 10.341], [-3.617, 13.856, 10.384], [-0.053, 0.367, 10.458], [-3.832, 11.304, 10.623], [-5.552, 7.154, 10.861], [-1.042, 5.106, 10.823], [-1.398, 10.074, 10.888], [1.277, 8.829, 10.884], [-3.376, 6.007, 11.0], [1.625, 4.266, 10.986], [2.767, 6.237, 12.394], [-0.315, 12.103, 12.512], [-1.835, 3.04, 12.504], [-2.321, 8.11, 12.532], [-4.788, 9.186, 12.559], [-2.736, 13.158, 12.55], [0.73, 2.086, 12.574], [0.147, 7.042, 12.565], [-5.088, 11.697, 13.216], [-7.007, 7.651, 13.238], [-2.577, 10.656, 13.247], [-0.064, 9.577, 13.252], [2.487, 8.602, 13.292], [0.371, 4.594, 13.298], [-2.085, 5.576, 13.339], [-4.558, 6.606, 13.371], [-0.547, 2.59, 14.924], [1.457, 6.605, 14.899], [-1.052, 7.602, 14.928], [-3.082, 3.581, 14.906], [-3.544, 8.616, 14.924], [-1.554, 12.621, 14.954], [-6.047, 9.623, 14.935], [-4.053, 13.653, 14.863], [3.733, 8.115, 15.68], [1.714, 4.109, 15.661], [-0.813, 5.1, 15.704], [1.209, 9.111, 15.682], [-3.308, 6.1, 15.755], [-1.308, 10.109, 15.687], [-5.809, 7.119, 15.708], [-3.804, 11.134, 15.674], [0.708, 2.091, 17.371], [2.714, 6.119, 17.33], [0.208, 7.117, 17.371], [-1.818, 3.11, 17.368], [-2.303, 8.11, 17.405], [-0.321, 12.12, 17.385], [-4.808, 9.101, 17.411], [-2.821, 13.132, 17.367], [2.48, 8.636, 18.096], [0.45, 4.6, 18.084], [-2.036, 5.618, 18.183], [-0.06, 9.601, 18.144], [-4.543, 6.601, 18.205], [-2.566, 10.602, 18.174], [-7.056, 7.614, 18.171], [-5.039, 11.623, 18.054]]}, "structure_relaxed_in_r2scan": {"lattice_angstrom": [[4.013, 8.027, 0.0], [-8.027, 8.027, 0.0], [0.754, -3.722, 33.449]], "species": ["W", "W", "W", "W", "W", "W", "W", "W", "Ir", "Ir", "Ir", "Ir", "Ir", "Ir", "Ir", "Ir", "Ge", "Ir", "Ir", "Ir", "Ir", "Ir", "Ir", "Ge", "Ge", "Ge", "Ge", "Ge", "Ge", "Ir", "Ge", "Ge", "Ge", "Ge", "Ge", "Ge", "Ge", "Ge", "Ge", "Ge", "Ge", "Ge", "Ge", "Ge", "Ge", "Ge", "Ge", "Ge", "Ge", "Ge", "Ge", "Ge", "Ge", "Ge", "Ge", "Ge", "Ge", "Ge", "Ge", "Ge", "Ge", "Ge", "Ge", "Ge", "Ge", "Ge", "Ge", "Ge", "Ge", "Ge", "Ge", "Ge", "Ge", "Ge", "Ge", "Ge", "Ge", "Ge", "Ge", "Ge", "Ge", "Ge", "Ge", "Ge", "Ge", "Ge", "Ge", "Ge", "Ge", "Ge", "Ge", "Ge", "Ge", "Ge", "Ge", "Ge", "Ge", "Ge", "Ge", "Ge", "Ge", "Ge", "Ge", "Ge", "Ge", "Ge", "Ge", "Ge", "Ge", "Ge", "Ir", "Ge", "Ge", "Ge", "Ge", "Ge", "Ir", "Ir", "Ir", "Ir", "Ir", "Ir", "Ge", "Ir", "Ir", "Ir", "Ir", "Ir", "Ir", "Ir", "Ir", "Ir", "W", "W", "W", "W", "W", "W", "W", "W", "W", "W", "W", "W", "W", "W", "W", "W", "Ir", "Ir", "Ir", "Ir", "Ir", "Ir", "Ir", "Ir", "Ir", "Ir", "Ir", "Ir", "Ir", "Ir", "Ir", "Ir", "W", "W", "W", "W", "W", "W", "W", "W"], "cartesian_positions_angstrom": [[-6.365, 8.302, -13.722], [-0.856, 1.278, -13.714], [0.698, 10.35, -13.69], [-3.878, 7.323, -13.738], [-1.387, 6.302, -13.722], [-1.793, 11.319, -13.635], [1.177, 5.228, -13.619], [-4.29, 12.232, -13.594], [0.969, 7.77, -13.153], [-3.528, 4.833, -13.005], [-1.458, 8.836, -12.962], [-4.059, 9.695, -12.804], [1.458, 2.759, -12.827], [3.397, 6.759, -12.978], [-1.102, 3.797, -12.919], [-2.058, 13.852, -12.889], [0.268, 0.859, -11.323], [-2.821, 7.217, -11.293], [-0.343, 10.9, -11.232], [2.45, 4.759, -11.124], [-0.073, 6.134, -11.215], [-2.964, 11.735, -11.06], [-5.583, 7.839, -10.903], [0.415, 8.61, -10.934], [0.114, 3.7, -10.818], [-4.513, 5.413, -10.815], [-3.492, 14.154, -10.86], [-5.003, 10.341, -10.498], [-2.222, 9.492, -10.422], [-1.687, 2.035, -10.422], [-1.799, 5.888, -9.538], [1.598, 6.272, -9.402], [-2.161, 12.66, -8.61], [-5.969, 7.304, -8.508], [-2.197, 3.679, -8.646], [2.197, 8.449, -8.54], [-6.058, 11.994, -8.5], [-2.041, 8.044, -8.373], [-0.153, 12.005, -7.175], [-0.156, 3.95, -7.149], [-7.911, 8.002, -7.108], [0.118, 8.13, -7.106], [-4.032, 12.057, -7.091], [-4.079, 7.962, -7.045], [0.034, 1.984, -5.679], [0.004, 6.021, -5.736], [-0.038, 10.076, -5.657], [-3.994, 5.953, -5.668], [-4.029, 10.027, -5.692], [-4.042, 14.046, -5.656], [-6.02, 6.02, -4.257], [-6.02, 10.033, -4.257], [2.007, 6.02, -4.257], [-2.007, 2.007, -4.257], [-2.007, 6.02, -4.257], [-2.007, 10.033, -4.257], [-6.02, 8.027, -2.838], [-6.02, 12.04, -2.838], [2.007, 8.027, -2.838], [-2.007, 4.013, -2.838], [-2.007, 8.027, -2.838], [-2.007, 12.04, -2.838], [-4.013, 4.013, -1.419], [-4.013, 8.027, -1.419], [-4.013, 12.04, -1.419], [-8.027, 8.027, -1.419], [0.0, 4.013, -1.419], [0.0, 8.027, -1.419], [-4.013, 6.02, 0.0], [-4.013, 10.033, 0.0], [-4.013, 14.047, 0.0], [0.0, 2.007, 0.0], [0.0, 6.02, 0.0], [0.0, 10.033, 0.0], [-2.007, 2.007, 1.419], [-2.007, 6.02, 1.419], [-2.007, 10.033, 1.419], [-6.02, 6.02, 1.419], [-6.02, 10.033, 1.419], [2.007, 6.02, 1.419], [-2.007, 4.013, 2.838], [-2.007, 8.027, 2.838], [-2.007, 12.04, 2.838], [-6.02, 8.027, 2.838], [-6.02, 12.04, 2.838], [2.007, 8.027, 2.838], [-8.027, 8.027, 4.257], [0.0, 4.013, 4.257], [0.0, 8.027, 4.257], [-4.013, 4.013, 4.257], [-4.013, 8.027, 4.257], [-4.013, 12.04, 4.257], [0.11, 2.03, 5.66], [-0.059, 6.027, 5.725], [0.052, 10.057, 5.656], [-4.152, 6.016, 5.714], [-3.974, 10.028, 5.649], [-3.956, 14.011, 5.721], [-1.9, 2.279, 6.992], [2.026, 6.048, 7.063], [-1.956, 10.078, 7.016], [-2.151, 6.105, 7.093], [-5.93, 10.024, 7.14], [-2.047, 13.952, 7.369], [-2.046, 8.163, 8.488], [-1.933, 4.198, 8.625], [2.294, 8.595, 8.647], [-6.332, 8.09, 8.696], [-5.477, 11.792, 8.814], [-2.098, 11.659, 8.881], [2.22, 6.279, 9.412], [-0.214, 7.21, 9.866], [-3.791, 8.832, 10.197], [0.64, 11.092, 10.261], [-0.152, 2.77, 10.33], [-3.566, 13.796, 10.316], [-0.087, 0.319, 10.439], [-3.842, 11.258, 10.603], [-5.547, 7.107, 10.824], [-0.991, 5.159, 10.827], [-1.403, 9.999, 10.817], [1.284, 8.789, 10.883], [-3.395, 5.934, 10.942], [1.63, 4.218, 10.975], [2.807, 6.306, 12.214], [-0.347, 12.054, 12.456], [-1.827, 3.013, 12.433], [-2.306, 8.075, 12.492], [-4.797, 9.148, 12.55], [-2.771, 13.105, 12.531], [0.727, 2.04, 12.551], [0.186, 6.996, 12.574], [-5.091, 11.713, 13.186], [-7.001, 7.586, 13.206], [-2.629, 10.589, 13.22], [-0.053, 9.551, 13.215], [2.502, 8.589, 13.305], [0.301, 4.507, 13.263], [-2.101, 5.547, 13.298], [-4.544, 6.59, 13.336], [-0.554, 2.561, 14.922], [1.46, 6.588, 14.89], [-1.049, 7.588, 14.907], [-3.089, 3.569, 14.86], [-3.556, 8.581, 14.907], [-1.574, 12.606, 14.935], [-6.046, 9.612, 14.913], [-4.061, 13.638, 14.844], [3.727, 8.088, 15.682], [1.693, 4.082, 15.643], [-0.812, 5.092, 15.673], [1.191, 9.083, 15.653], [-3.317, 6.073, 15.733], [-1.315, 10.09, 15.638], [-5.814, 7.103, 15.679], [-3.819, 11.108, 15.65], [0.707, 2.08, 17.365], [2.705, 6.096, 17.335], [0.203, 7.092, 17.35], [-1.829, 3.086, 17.329], [-2.306, 8.096, 17.378], [-0.335, 12.095, 17.342], [-4.815, 9.09, 17.388], [-2.83, 13.11, 17.335], [2.472, 8.617, 18.057], [0.444, 4.592, 18.07], [-2.033, 5.601, 18.145], [-0.069, 9.598, 18.119], [-4.535, 6.59, 18.167], [-2.571, 10.595, 18.132], [-7.064, 7.582, 18.17], [-5.049, 11.603, 18.02]]}}], "notes_on_the_results": {"notes": ["at hole barriers under 0.02 eV the Fermi level is inside r²SCAN's own valence band, whose holes may hold the barrier up", "in 2 of its 4 cells the two crystals have mixed, so the interface isn't abrupt: the barrier there is that of the mixed layer found, and not of the contact's own crystal and face, and the interface energy includes the heat of that reaction, as far as this thin cell and short search let it go", "the search could add or remove atoms at the chemical potentials given, as if from a reservoir, and the interface energy includes what that gained; had the two crystals been their only source, with pure elements left over, the same cells would give 1.36 J/m², or less if those elements reacted in turn"]}, "run_times": ["structure search with the learned potential PET-MAD, 6 runs (90 to 183 atoms): 568 to 1,177 s each on 16 vCPUs (AMD EPYC, Intel Xeon).", "r²SCAN relaxation in our DFT code, 4 runs (90 to 172 atoms): 153 to 819 s each on 16 vCPUs (AMD EPYC, Intel Xeon).", "r²SCAN single point in our DFT code (90 atoms): 393 s on 16 vCPUs (AMD EPYC).", "r²SCAN single point in our DFT code, 2 runs (160 to 172 atoms): 149 to 185 s each on 60 vCPUs (AMD EPYC).", "r²SCAN single point in our DFT code (140 atoms): 299 s on 16 vCPUs (Intel Xeon)."]}